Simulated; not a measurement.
{"formula": "Tl3Cu3V2S8", "space_group": "C2", "property": "electric field gradients and quadrupole couplings", "method": {"name": "r²SCAN", "program": "dft", "known_error": "In our tests on 74 crystals, 83 quadrupole couplings of various elements lay typically 10% from the measured ones, and within 25% four times in five, though small ones can be far off."}, "notes": ["The gradients are for atoms at rest. Vzz is the tensor's principal value of largest size. A coupling is the size of eQVzz/h, for the isotope's tabulated quadrupole moment Q (Stone, IAEA, INDC(NDS)-0833, 2021). A site's number counts its element's sites in the structure's order.", "Spin–orbit coupling is left out, which can move the gradients at and beside Tl. In our tests it moved some heavy elements' by next to nothing, and Bi's in Bi₂Se₃ by over half.", "We haven't compared a gradient at Tl1 and Tl2 with measurement, so the known error doesn't cover it.", "The remaining notes are on the crystal's structure and ground state.", "r²SCAN puts Cu's and Ag's filled d levels too high, so such a compound's gap is typically 0.6 to 1.1 eV too narrow, and can close."], "caution": "Some of these results are doubtful; see the notes after them.", "values": {"sites": {"Tl1": {"Vzz_1e21_V_per_m2": -8.5, "asymmetry": 0.84}, "Tl2": {"Vzz_1e21_V_per_m2": -8.78, "asymmetry": 0.66}, "Cu1": {"Vzz_1e21_V_per_m2": -1.48, "asymmetry": 0.75, "Vzz_axis": "at 46° to its shortest bond (to S)", "isotope": "63Cu", "quadrupole_coupling_size_MHz": 7.89, "highest_NQR_line_MHz": 4.3}, "Cu2": {"Vzz_1e21_V_per_m2": -1.57, "asymmetry": 0.63, "Vzz_axis": "at 47° to its shortest bond (to S)", "isotope": "63Cu", "quadrupole_coupling_size_MHz": 8.36, "highest_NQR_line_MHz": 4.45}, "V": {"Vzz_1e21_V_per_m2": -0.68, "asymmetry": 0.94, "isotope": "51V", "quadrupole_coupling_size_MHz": 0.854, "highest_NQR_line_MHz": 0.166}, "S1": {"Vzz_1e21_V_per_m2": 3.0, "asymmetry": 0.78, "isotope": "33S", "quadrupole_coupling_size_MHz": 5.03, "highest_NQR_line_MHz": 2.76}, "S2": {"Vzz_1e21_V_per_m2": 3.26, "asymmetry": 0.76, "isotope": "33S", "quadrupole_coupling_size_MHz": 5.47, "highest_NQR_line_MHz": 2.98}, "S3": {"Vzz_1e21_V_per_m2": 2.81, "asymmetry": 0.17, "isotope": "33S", "quadrupole_coupling_size_MHz": 4.72, "highest_NQR_line_MHz": 2.37}, "S4": {"Vzz_1e21_V_per_m2": 3.68, "asymmetry": 0.16, "isotope": "33S", "quadrupole_coupling_size_MHz": 6.17, "highest_NQR_line_MHz": 3.1}}}, "structure": {"cell": {"a": 19.257, "b": 5.365, "c": 7.322, "beta": 96.93}, "sites": [["Tl", "2a", 0, 0, 0], ["Tl", "4c", 0.1849, 0.5229, 0.2123], ["Cu", "2b", 0, 0.7641, 0.5], ["Cu", "4c", 0.1265, 0.2615, 0.6808], ["V", "4c", 0.1289, 0.7613, 0.6874], ["S", "4c", 0.0409, 0.5321, 0.7526], ["S", "4c", 0.0961, 0.9881, 0.4436], ["S", "4c", 0.1629, 0.0015, 0.9195], ["S", "4c", 0.2145, 0.5273, 0.6327]], "relaxed_in": "r²SCAN", "starting_structure": "a guess, made by putting other elements into another crystal's structure, and relaxing or resizing it with learned potentials"}, "ground_state": {"method": "r²SCAN", "program": "dft", "energy_above_hull_meV_per_atom": 0, "magnetic_order": "none"}, "notes_on_the_results": {"notes": ["By Löwdin's projections, Cu1's d orbitals hold 9.68 electrons, and dxy + dx²−y² − (dxz + dyz)/2 − dz² is +0.03, with z along the axis of Vzz; Cu2's d orbitals hold 9.68 electrons, and dxy + dx²−y² − (dxz + dyz)/2 − dz² is +0.03, with z along the axis of Vzz. These counts move charge from anions to cations, so they compare only between sites with like neighbours, and to about 0.03 electron. A positive imbalance makes Vzz more positive, but uneven p orbitals, which aren't counted, often outweigh it.", "Where the asymmetry is near 1, Vzz's sign and axis say little."]}, "run_times": {"this_property": ["r²SCAN single point with electric field gradients (16 atoms, 135 k-points): 10 s on 16 vCPUs (AMD EPYC).", "r²SCAN single point (16 atoms, 135 k-points): 36 s on 16 vCPUs (Intel Xeon).", "Together these used 12 vCPU-minutes."]}}